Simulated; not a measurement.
{"formula": "CrVMo2O6", "space_group": "R3", "property": "surface energy and band edges", "of": {"face": "(1 0 -1 4)", "terminations": ["2 O, with 2 Mo at 0.28 Å beneath it as cut", "2 O, with 2 O at 0.96 Å and CrV at 1.13 Å beneath it as cut"]}, "method": {"name": "r²SCAN+U (U = 1 eV on Cr, 1 eV on V and 2.7 eV on Mo) on a slab", "program": "our DFT code"}, "notes": ["The slab's two sides differ, so its energy and stress are their means, and any pair of numbers is in the order of the terminations.", "With a U, the d or f electrons at a face may have several states, and no other was sought.", "The slab is bare and stoichiometric. A learned potential (PET-OMat) chose its cut.", "The remaining notes are on the crystal's structure and ground state.", "In r²SCAN+U, our DFT code puts Mo₂O₃, of which our lists have no measured sample, 0.2 eV per Mo below a mixture of Mo and MoO₂, with the metal at its fitted energy. VASP, whose U acts on other orbitals, puts it 0.1 eV above. So the energy of a reaction in which trivalent Mo changes its valence is unsure by a few tenths of an eV per Mo, which can bear on the energy above the hull.", "The gap in r²SCAN+U may be too narrow, but a U on Mo or W can also open a gap in a crystal that is really a metal.", "r²SCAN+U can choose the wrong magnetic order, or give one to a crystal that really has none."], "caution": "Some of these results are doubtful; see the notes after them.", "values": {"mean_surface_energy_J_per_m2": null, "ionisation_energy_eV": null, "electron_affinity_eV": null}, "structure": {"cell": {"a": 5.167, "c": 14.234}, "sites": [["Cr", "3a", 0, 0, 0], ["V", "3a", 0, 0, 0.4971], ["Mo", "3a", 0, 0, 0.1941], ["Mo", "3a", 0, 0, 0.6923], ["O", "9b", 0.0112, 0.3705, 0.2615], ["O", "9b", 0.0219, 0.7051, 0.0935]], "relaxed_in": "r²SCAN+U (U = 1 eV on Cr, 1 eV on V and 2.7 eV on Mo)", "starting_structure": "a calculated one from the Alexandria database", "slab": {"atoms": 120, "thickness_A": 16.7, "surface_cell": {"a": 5.17, "b": 15.25, "gamma": 90.0}}}, "ground_state": {"method": "r²SCAN+U", "program": "our DFT code", "energy_above_hull_meV_per_atom": 29, "magnetic_order": "antiferromagnetic", "kind_of_order_is_decided_in_this_method": false}, "notes_on_the_results": {"notes": ["As cut, the slab has an electric field inside, from a polar cut or from charge that passes between its sides, and it wasn't relaxed. Another termination of this face needn't have one. Such a field tilts a slab's levels, and makes its energy depend on its thickness. So its figures are unreliable, and none is given as a value.", "The cut breaks 10.2 Mo–O (2.12 to 2.13 Å), 5.1 Cr–O (1.98 to 2.07 Å) and 5.1 V–O (1.99 to 2.12 Å) bonds per nm², for the two new faces together.", "The remaining notes are on the crystal's structure and ground state.", "The magnetic order is undecided, since the lowest states are too close to rank with confidence."], "on_the_method": {"known_error": "None applies, since it gives no value."}}, "run_times": {"this_property": ["The learned potential PET-OMat, first guess at the structure, which DFT may not use (20 atoms): 10 s on 4 vCPUs (AMD EPYC).", "The learned potential PET-OMat, screening and relaxations of candidate slabs, 8 runs: from 8 s (at most 96 atoms) to 6.0 min (at most 200 atoms, 7 faces) on 16 vCPUs (AMD EPYC), summing to 17 min.", "Our DFT code, r²SCAN+U single point, 27 runs (spin-polarised): from 20 s (20 atoms, 90 k-points) to 18 min (60 atoms, 121 k-points, cell with vacuum) on 16 vCPUs, summing to 2.8 h.", "Our DFT code, r²SCAN+U single point, 4 runs (20 atoms, spin-polarised): from 23 s (48 k-points) to 37 s (80 k-points) on 4 vCPUs (AMD EPYC), summing to 1.9 min.", "Our DFT code, r²SCAN+U single point, 2 runs (44 k-points, spin-polarised, cell with vacuum): 33 min (120 atoms) and 85 min (160 atoms) on 32 vCPUs (Intel Xeon).", "Our DFT code, r²SCAN+U relaxation in a fixed cell, 10 runs (spin-polarised): from 34 s (20 atoms, 72 k-points, 5 steps) to 13 min (120 atoms, 9 k-points, cell with vacuum, 7 steps) on 16 vCPUs (Intel Xeon), summing to 48 min.", "Our DFT code, r²SCAN+U single point with band energies, 2 runs (120 atoms, 12 k-points, spin-polarised, cell with vacuum): 8.8 min (bands at 22 k-points) and 15 min (bands at 17 k-points) on 16 vCPUs.", "Our DFT code, r²SCAN+U single point with band energies (20 atoms, 32 k-points, bands at 1 k-point, spin-polarised): 11 s on 4 vCPUs (AMD EPYC).", "Our DFT code, HSE06 single point with band energies (20 atoms, 32 k-points, bands at 4 k-points, spin-polarised): 82 s on 16 vCPUs (AMD EPYC).", "Our DFT code, HSE06 single point, unfinished (80 atoms, 8 k-points, spin-polarised, cell with vacuum): 5.0 h on 32 vCPUs (AMD EPYC).", "Our DFT code, HSE06 single point (80 atoms, 4 k-points, spin-polarised, cell with vacuum): 2.4 h on 32 vCPUs (Intel Xeon).", "Together these used 371 vCPU-hours.", "These runs were for 10 cuts of its faces together."]}}